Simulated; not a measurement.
{"formula": "C14H8F16I2N2", "space_group": "P-1", "property": "effective masses", "method": {"name": "r²SCAN+rVV10 without spin–orbit coupling or phonons, as the bare bands' conductivity masses, averaged over each edge's carriers at 300 K", "program": "The DFT code and BoltzTraP2 26.3.1"}, "notes": ["A carrier's mass is the harmonic mean over directions.", "The distance to the next band is the least at one k-point, among the states within 0.1 eV of the edge.", "A density-of-states mass gives the effective density of states at 300 K, and can lie under the conductivity mass where a band isn't parabolic.", "Spin–orbit coupling on its heavy atoms can change the masses markedly.", "Values are capped at 50 mₑ. A heavier mass is only rough, and the interpolation's noise can make it far too light.", "Coordinates of k are in the reciprocal axes of the conventional cell.", "The remaining notes are on the crystal's structure and ground state.", "In a crystal of molecules, the gap in r²SCAN+rVV10 was typically 35 to 45% narrower than by G₀W₀ in our tests.", "With spin–orbit coupling a gap in r²SCAN+rVV10 is usually too narrow, so it needn't be nearer the real one than the gap without."], "caution": "Some of these results are doubtful; see the notes after them.", "structure": {"cell": {"a": 5.214, "b": 7.39, "c": 14.3, "alpha": 93.05, "beta": 96.12, "gamma": 111.04}, "sites": [["C", "2i", 0.0209, 0.4332, 0.4598], ["C", "2i", 0.0586, 0.2407, 0.0748], ["C", "2i", 0.0866, 0.9364, 0.9982], ["C", "2i", 0.1055, 0.6396, 0.9149], ["C", "2i", 0.2028, 0.8916, 0.6498], ["C", "2i", 0.2546, 0.7293, 0.5885], ["C", "2i", 0.4575, 0.0183, 0.7215], ["H", "2i", 0.1021, 0.1942, 0.144], ["H", "2i", 0.1181, 0.8862, 0.0676], ["H", "2i", 0.2576, 0.3321, 0.0546], ["H", "2i", 0.2908, 0.0216, 0.9798], ["N", "2i", 0.2404, 0.5467, 0.9074], ["I", "2i", 0.3825, 0.2569, 0.7934], ["F", "2i", 0.0104, 0.193, 0.3015], ["F", "2i", 0.1338, 0.0074, 0.5911], ["F", "2i", 0.1358, 0.5429, 0.3923], ["F", "2i", 0.1941, 0.3495, 0.497], ["F", "2i", 0.3214, 0.9158, 0.3247], ["F", "2i", 0.3945, 0.6438, 0.6435], ["F", "2i", 0.4104, 0.8152, 0.5229], ["F", "2i", 0.4908, 0.0935, 0.2131]], "relaxed_in": "r²SCAN+rVV10", "starting_structure": "a measured one from the Crystallography Open Database"}, "values": {"electron_mass_mₑ": 6.6, "electron_masses_by_direction_mₑ": {"at 22° from [011]": 2.9, "at 7° from a": 9.8, "at 21° from [01−1]": "over 50"}, "electron_density_of_states_mass_mₑ": 6.9, "effective_density_of_conduction_states_at_300_K_per_cm3": 4.5e+20, "conduction_bottom_at": "zone-boundary point k = (−0.5, 0.5, 0.5)", "distance_to_the_next_conduction_band_eV": 0.08, "hole_mass_mₑ": "over 50", "hole_masses_by_direction_mₑ": {"at 3° from a": 27, "at 4° from the normal to the ac plane": "over 50", "at 4° from the normal to the ab plane": "over 50"}, "hole_density_of_states_mass_mₑ": 23, "effective_density_of_valence_states_at_300_K_per_cm3": 2.8e+21, "valence_top_at": "near k = (−0.31, 0.62, 0.06)", "distance_to_the_next_valence_band_eV": 0.0}, "ground_state": {"method": "r²SCAN+rVV10", "program": "dft", "energy_above_hull_meV_per_atom": 295, "magnetic_order": "none"}, "notes_on_the_results": {"notes": ["Electrons, whose edge lies at the zone-boundary point k = (−0.5, 0.5, 0.5): 2.93 mₑ at 22° from [011], 9.79 at 7° from a and 130 at 21° from [01−1], with a harmonic mean of 6.65. Their density-of-states mass, with all bands and valleys, is 6.88 mₑ. At the edge's own wavevector, the next band lies 0.22 eV higher. Among the states within 0.1 eV of the edge, that vertical distance falls to about 0.08 eV.", "Holes, whose edge lies at a point near k = (−0.31, 0.62, 0.06): 26.6 mₑ at 3° from a, 59 at 4° from the normal to the ac plane and 450 at 4° from the normal to the ab plane, with a harmonic mean of 53. Their density-of-states mass, with all bands and valleys, is 23.2 mₑ. At the edge's own wavevector, the next band lies 0.08 eV lower. Among the states within 0.1 eV of the edge, that vertical distance falls to zero.", "HSE06 puts the valence top at Γ, so the holes' masses may differ from these."], "on_the_method": {"known_error": "We have no test on crystals of molecules or on bands as narrow as its electrons' and holes', whose masses depend strongly on the functional, and whose real carriers often hop as small polarons."}}, "run_times": {"this_property": ["r²SCAN+rVV10 single point with band energies, 6 runs (42 atoms, 24 k-points): from 21 s (bands at 68 k-points) to 85 s (bands at 320 k-points) on 16 vCPUs (Intel Xeon), summing to 4.2 min.", "BoltzTraP2, band interpolation and Boltzmann transport (42 atoms, 6 bands, 420 irreducible k-points): 6 s on 4 vCPUs (AMD EPYC).", "Together these used 67 vCPU-minutes."]}}